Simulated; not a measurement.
{"formula": "Na3Fe(CO3)(PO4)", "space_group": "P2_1/m", "property": "surface energy and band edges", "of": {"face": "(0 1 0)", "termination": "half a plane of Na, with O at 0.41 Å beneath it as cut"}, "method": {"name": "r²SCAN+U (U = 2.5 eV on Fe) on a slab", "program": "dft", "known_error": "Magnets with a gap are untested, and on ten faces of other crystals ionisation energies were on average 0.8 eV too low in r²SCAN and 0.4 eV off in HSE06, and up to 1.7 and 1.1 too low. No slab in those tests had a U."}, "notes": ["The slab was started in the crystal's magnetic order, and no other was tried at the face.", "The band edges are the crystal's own, and leave out the face's states in the gap.", "The moments are sizes, for each element's outermost atoms, however deep those lie. Each is within a sphere whose radius is about 0.4 of its atom's shortest bond, so a change in that bond at the face changes the value by that alone.", "The cut leaves half of one plane on each side, and a face that ends in a whole plane can have very different values.", "The slab is bare and stoichiometric. A learned potential (PET-OMat) chose its cut and starting positions, from which r²SCAN+U relaxed it, with its middle held. A reconstruction may have been missed.", "The remaining notes are on the crystal's structure and ground state.", "In our tests on oxides, the gap in r²SCAN with a U missed measured ones by 0.5 eV on average, and was about as often too wide as too narrow.", "r²SCAN+U can choose the wrong magnetic order, or give one to a crystal that really has none."], "caution": "Some of these results are doubtful; see the notes after them.", "values": {"surface_energy_J_per_m2": 0.53, "ionisation_energy_eV": 3.65, "electron_affinity_eV": 0.17, "gap_at_face_eV": 2.74, "empty_surface_states_below_conduction_bottom_eV": 0.74, "tensile_surface_stress_averaged_over_directions_N_per_m": 0.4, "outer_atoms_move_out_from_slab_middle_A": {"Na": -0.11}, "moment_within_spheres_of_topmost_atoms_μB": {"Fe": 3.33}, "their_moment_within_spheres_in_the_crystal_μB": {"Fe": 3.46}}, "structure": {"cell": {"a": 5.137, "b": 6.559, "c": 8.983, "beta": 89.43}, "sites": [["Na", "2e", 0.2337, 0.25, 0.4179], ["Na", "4f", 0.2499, 0.5007, 0.7626], ["Fe", "2e", 0.7803, 0.25, 0.853], ["C", "2e", 0.7266, 0.25, 0.5585], ["P", "2e", 0.3001, 0.25, 0.0874], ["O", "2e", 0.1659, 0.25, 0.9361], ["O", "2e", 0.5172, 0.25, 0.6388], ["O", "2e", 0.5987, 0.25, 0.0644], ["O", "2e", 0.7144, 0.25, 0.4159], ["O", "2e", 0.9499, 0.25, 0.6234], ["O", "4f", 0.222, 0.0621, 0.1825]], "relaxed_in": "r²SCAN+U (U = 2.5 eV on Fe)", "starting_structure": "a measured one from the Crystallography Open Database", "slab": {"atoms": 156, "thickness_A": 19.7, "surface_cell": {"a": 8.98, "b": 10.27, "gamma": 90.6}}}, "ground_state": {"method": "r²SCAN+U", "program": "dft", "energy_above_hull_meV_per_atom": 0, "magnetic_order": "antiferromagnetic"}, "notes_on_the_results": {"notes": ["Those differ slightly, which adds to the error of any difference between the runs, and can by itself fail a check.", "The lowest of the face's empty states lies only 0.91 eV under the vacuum level, and so may reach well outside the face.", "A calculation of the band edges in HSE06 failed.", "The cut breaks 15.2 Na–O (2.30 to 2.79 Å) and 4.3 Fe–O (2.07 Å) bonds per nm², besides 6.5 Na–C (3.29 to 3.32 Å) contacts, for the two new faces together.", "In the slab's middle, the orbitals that have a U started from the crystal's own filling. Near its faces they went on from a thinner slab's, which had started from that too. The free atoms were slightly shaken. Some or all of the outer Fe ions ended in another filling than the crystal's. The outer ions' other fillings weren't searched, and one may lie lower.", "Another cut of this face gives 0.47 J/m²."]}, "run_times": {"this_property": ["The learned potential PET-OMat, first guess at the structure, which DFT may not use (52 atoms): 19 s on 4 vCPUs (AMD EPYC).", "The learned potential PET-OMat, screening and relaxations of candidate slabs, 6 runs: from 8 s (at most 96 atoms) to 24 min (at most 200 atoms, 10 faces) on 16 vCPUs (AMD EPYC), summing to 36 min.", "r²SCAN+U relaxation in a fixed cell, 10 runs (spin-polarised): from 1.8 min (52 atoms, 24 k-points, 6 steps) to 40 min (208 atoms, 4 k-points, cell with vacuum, 9 steps) on 16 vCPUs (Intel Xeon), summing to 2.3 h.", "r²SCAN+U single point, 15 runs (spin-polarised): from 28 s (52 atoms, 3×3×3 k-mesh) to 9.1 min (156 atoms, 9 k-points, cell with vacuum) on 16 vCPUs, summing to 46 min.", "r²SCAN+U single point with band energies, 6 runs (spin-polarised): from 21 s (52 atoms, 12 k-points, bands at 1 k-point) to 26 min (208 atoms, 6 k-points, bands at 17 k-points, cell with vacuum) on 16 vCPUs (Intel Xeon), summing to 61 min.", "HSE06 single point with band energies (52 atoms, 12 k-points, bands at 3 k-points, spin-polarised): 2.4 min on 32 vCPUs (Intel Xeon).", "HSE06 single point, 2 runs (spin-polarised, cell with vacuum): 2.1 h (104 atoms, 4 k-points) and 7.0 h (156 atoms, 2 k-points) on 32 vCPUs (Intel Xeon).", "r²SCAN+U relaxation in a fixed cell, with its SCF unconverged (104 atoms, 4 k-points, spin-polarised, cell with vacuum): 23 min on 16 vCPUs (Intel Xeon).", "r²SCAN+U relaxation in a fixed cell (104 atoms, 4 k-points, spin-polarised, cell with vacuum, 7 steps): 2.2 h on 32 vCPUs (Intel Xeon).", "HSE06 single point, unfinished, 2 runs (104 atoms, 4 k-points, spin-polarised, cell with vacuum): 13 to 19 h each on 32 vCPUs (Intel Xeon).", "Together these used 1445 vCPU-hours.", "These runs were for 4 cuts of its faces together."]}}